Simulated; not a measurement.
{"formula": "Pd2PoO4", "space_group": "I4_1/a", "property": "Bader charges", "method": {"name": "r²SCAN, with Bader's analysis of the density", "program": "our DFT code", "known_error": "In our tests on over 100 crystals, our DFT code's and VASP's mean charges of an element differed by 0.01 e in the median, and by about 0.3 e at most, in perchlorates, where our DFT code's match a calculation with all the electrons."}, "notes": ["A Bader charge is not an oxidation state: in a salt it's usually smaller, and in an alloy it also counts how the atoms share the space.", "Our own script averages the atoms' charges, and gives any maximum of the density on a bond between two like atoms of a non-metal or metalloid to those atoms.", "The values leave out spin–orbit coupling.", "The remaining notes are on the crystal's structure and ground state.", "Nearly all the compounds of Po from which the hull is built are copies of like elements' compounds, so a missing competing phase is likelier than usual.", "The ground state's two gaps alone don't show whether spin–orbit coupling has inverted the bands.", "Without spin–orbit coupling, the gap in r²SCAN of a compound of Pb, Bi or Po can be far wider than the real one, as it is in PbTe and Bi₂Te₃."], "structure": {"origin_choice": 2, "cell": {"a": 5.878, "c": 9.888}, "sites": [["Pd", "8c", 0, 0, 0], ["Po", "4b", 0, 0.25, 0.625], ["O", "16f", 0.1594, 0.0617, 0.8203]], "relaxed_in": "r²SCAN", "starting_structure": "a guess, made by putting other elements into another crystal's structure, with its cell estimated from like compounds, by learned potentials and a fit to DFT's volumes"}, "values": {"mean_charges_e": {"Pd": 0.88, "Po": 2.4, "O": -1.04}, "mean_basin_volumes_Å3": {"Pd": 14.1, "Po": 14.9, "O": 10.6}}, "ground_state": {"method": "r²SCAN", "program": "our DFT code", "energy_above_hull_meV_per_atom": 20, "magnetic_order": "none"}, "run_times": {"this_property": ["Our DFT code, r²SCAN single point with Bader charges (14 atoms, 245 k-points): 28 s on 4 vCPUs (Intel Xeon)."]}}